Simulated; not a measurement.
{"material": "amorphous SiO₂/largely crystalline HfO₂ with an oxide layer of 50% B and 50% Ca", "family": "dipole layers between amorphous silica and largely crystalline hafnia", "design": {"dopant": "Ca", "codopant": "B", "share": 50}, "added_cations_1e14_per_cm2": {"B": 3.63, "Ca": 3.63}, "method": "Learned potentials made this structure. NEP89 quenched the two films, and PET-MAD relaxed them, and then, with every mass set to 25 u, melted the middle of the stack at 5000 K, held it at 3200 K for 4.5 ps, cooled it to 1400 K in 9 ps and then to 100 K, and relaxed it. r²SCAN at 500 eV (PAW, Γ point, dipole correction) then relaxed it for up to 12 steps, towards 0.12 eV/Å. Atoms tagged 0 stayed where the potentials put them, and those tagged 2 moved as one body. The undoped stacks' and crystalline oxides' values were calculated beforehand in the DFT code, with the same PAW files. A threshold shift is the vacuum step of a blank, which is the same stack with a layer of HfO₂, less this stack's.", "check_against_measurements": "This method missed its check: for six elements, differences between mean shifts were 0.32 V off, where 0.25 was allowed and predicting no change gives 0.44. That supports a large change's direction, and not its size. The other quantities are unchecked. No measured shift was compared for B. No measured shift was compared for Ca.", "limits": "There is no silicon channel, gate metal or fixed charge, and the layer was put at the interface by hand. The potentials have no explicit long-range electrostatics. PET-MAD's energies favour large dipoles more than r²SCAN's do, so it probably exaggerates differences between layers. The slab's free faces can set its gap. The melt's height is fixed by an assumed volume for each oxide, which the added thickness mostly repeats.", "note": "This is one small glass. Its step scatters from glass to glass by 0.6 to 1.2 V, depending on the layer, so only the mean of many is a prediction. A state's shares are as the DFT code divides it among the atoms, and another division would give other shares.", "zero_of_the_shifts": "The blank only adds HfO₂ to HfO₂, which should shift nothing, yet its vacuum step lies 0.26 ± 0.05 V from that of the stack with no layer, for an unknown cause. So the zero of these shifts is unsure by about that much, and those from the blank were mostly more negative than the measured ones.", "threshold_shift_of_all_cells_V": {"mean": -0.657, "standard_error": 0.076, "cells": 128, "mean_from_the_stack_with_no_layer": -0.392}, "r2SCAN": {"vacuum_step_hafnia_less_silica_eV": 0.486, "slab_gap_eV": 3.248, "highest_filled_state_shares": {"O": 0.94, "Si": 0.0, "Hf": 0.06, "Ca": 0.0, "B": 0.0}, "lowest_empty_state_shares": {"O": 0.68, "Si": 0.31, "Hf": 0.0, "Ca": 0.01, "B": 0.0}, "threshold_shift_V": -1.462, "largest_force_left_eV_per_angstrom": 0.079, "dopants": {"B": {"effective_coordination_number": 2.95, "oxygen_bond_angstrom": 1.378, "share_of_its_oxygens_on_Si": 0.18, "share_of_its_oxygens_on_Hf": 0.55}, "Ca": {"effective_coordination_number": 4.1, "oxygen_bond_angstrom": 2.299, "share_of_its_oxygens_on_Si": 0.0, "share_of_its_oxygens_on_Hf": 0.85}}, "Si_O_Si_bridges": 47, "oxygens_on_one_Si": 2, "O_O_bonds": 0}, "structure_from_the_learned_potentials": {"cell_angstrom": [10.5, 10.5, 29.0], "elements": "O O O O O O Si O Si Si Si O O O O O Si Si Si O O O O O O Si Si Si O O O Si O O O O Si O O O O Si O O O O Si Si O O Si Si O O Si O O O O O Si Si Si Si O O O Si O O O Si O O Hf O O Hf O Hf O O O Hf O Hf O O O O Hf O Hf Hf Hf Hf O O O O O O Hf O O O Hf O Hf O O O O Hf O O Hf Hf O O O Hf O O Hf O Hf O O O Hf Hf O O O Hf Hf O O O O Hf O O Ca B B O O O B Ca Ca B Ca O O O O O O O", "tags": "101110011011010001010010011000100001011110010000100011110011111001010101211122122221221112212111211211222111121122221212211221122111221221112221111111111111111111", "positions_angstrom": [[7.978, 0.088, 10.213], [5.072, 6.774, 6.595], [6.53, 4.905, 9.263], [7.758, 2.581, 9.953], [1.139, 8.302, 12.045], [7.881, 7.636, 6.257], [1.552, 8.604, 6.6], [5.726, 8.98, 10.633], [4.909, 5.197, 9.477], [4.148, 9.952, 6.432], [8.233, 0.102, 11.857], [2.812, 6.421, 12.256], [2.979, 3.093, 6.502], [3.561, 2.366, 12.52], [3.766, 5.393, 8.324], [9.77, 1.144, 8.689], [4.413, 2.364, 6.733], [5.571, 9.167, 12.237], [8.202, 1.289, 9.093], [4.955, 6.65, 10.188], [1.189, 4.68, 8.084], [5.832, 3.13, 6.425], [1.818, 0.328, 12.227], [2.469, 7.542, 7.464], [9.342, 5.638, 5.536], [1.3, 6.727, 11.698], [3.36, 0.784, 12.013], [9.357, 4.074, 5.983], [6.7, 7.83, 8.449], [0.802, 9.751, 7.463], [1.159, 6.421, 10.095], [0.252, 5.694, 8.945], [4.373, 0.968, 5.885], [9.897, 6.681, 7.944], [2.63, 5.498, 6.001], [7.57, 6.866, 10.613], [3.447, 0.871, 8.886], [8.263, 1.677, 12.336], [0.652, 9.868, 10.04], [4.277, 4.056, 10.457], [7.787, 4.455, 11.603], [7.42, 2.819, 6.705], [1.883, 1.278, 8.703], [4.685, 4.81, 12.964], [0.444, 3.66, 5.895], [4.423, 2.023, 8.322], [1.805, 4.212, 6.627], [0.62, 0.262, 8.703], [7.043, 9.774, 12.606], [3.784, 10.035, 8.025], [9.432, 7.019, 6.404], [6.34, 7.835, 6.871], [4.42, 10.239, 12.691], [9.426, 5.058, 9.716], [6.257, 7.612, 9.974], [0.209, 5.848, 12.447], [8.34, 2.939, 5.297], [7.462, 1.465, 7.638], [5.197, 7.666, 12.816], [3.744, 0.726, 10.452], [4.585, 3.527, 11.932], [7.896, 5.303, 10.203], [4.16, 6.416, 13.13], [3.541, 6.37, 7.05], [8.438, 3.956, 7.381], [9.719, 10.059, 12.248], [2.795, 9.296, 5.727], [7.514, 2.87, 11.535], [5.598, 9.187, 6.307], [0.074, 5.312, 16.313], [0.24, 7.899, 5.86], [0.702, 9.784, 11.637], [7.757, 3.086, 21.685], [5.025, 5.017, 16.194], [2.384, 6.797, 19.67], [8.701, 6.733, 17.886], [7.756, 10.088, 21.685], [3.918, 1.333, 22.182], [3.963, 6.537, 14.727], [1.253, 6.582, 23.277], [7.801, 1.335, 23.642], [10.285, 6.584, 21.883], [10.284, 3.084, 21.885], [7.636, 3.073, 19.585], [2.548, 4.832, 23.653], [1.253, 3.082, 23.278], [1.16, 8.434, 19.872], [1.765, 1.854, 17.397], [8.944, 1.32, 19.943], [7.8, 4.834, 23.64], [6.508, 3.081, 23.272], [6.199, 8.571, 19.398], [9.17, 4.833, 22.17], [2.459, 2.895, 19.52], [4.723, 4.897, 18.26], [7.538, 9.959, 19.609], [0.107, 1.332, 23.698], [1.183, 1.335, 19.961], [0.537, 10.104, 18.102], [5.361, 1.331, 23.703], [6.321, 4.494, 19.18], [6.198, 1.967, 16.316], [1.254, 10.081, 23.278], [0.106, 4.834, 23.699], [2.507, 6.586, 21.696], [5.866, 9.979, 17.081], [9.732, 5.072, 18.3], [8.95, 4.64, 20.103], [4.78, 1.157, 17.731], [10.283, 10.082, 21.886], [3.626, 1.478, 15.975], [3.744, 1.249, 19.871], [5.031, 10.082, 21.89], [6.507, 6.581, 23.271], [2.548, 1.336, 23.654], [5.36, 8.331, 23.703], [4.819, 8.468, 18.067], [9.171, 1.333, 22.17], [3.696, 6.685, 18.084], [2.506, 3.087, 21.694], [7.758, 6.586, 21.685], [7.623, 0.508, 16.463], [5.561, 7.33, 16.368], [2.548, 8.335, 23.652], [3.92, 8.332, 22.18], [8.984, 8.585, 20.09], [10.104, 8.236, 18.48], [5.36, 4.832, 23.703], [7.8, 8.334, 23.639], [8.792, 3.226, 17.951], [2.194, 10.133, 19.545], [10.347, 1.658, 18.394], [0.106, 8.331, 23.7], [5.031, 3.082, 21.89], [9.723, 6.581, 14.481], [6.508, 10.081, 23.272], [9.171, 8.332, 22.169], [0.727, 3.595, 18.791], [6.534, 1.298, 18.983], [8.437, 9.632, 17.816], [5.032, 6.581, 21.888], [3.918, 4.832, 22.181], [2.506, 10.088, 21.696], [3.371, 4.843, 19.937], [7.849, 7.812, 16.069], [2.253, 1.524, 16.138], [4.858, 6.322, 15.774], [9.493, 1.323, 16.508], [5.976, 2.711, 12.063], [1.403, 1.341, 15.1], [9.961, 5.49, 13.574], [0.046, 10.032, 15.551], [10.434, 3.133, 15.391], [10.336, 6.54, 15.75], [4.856, 3.03, 15.01], [0.69, 6.376, 18.749], [9.6, 4.254, 13.794], [3.484, 9.99, 17.937], [3.654, 8.409, 19.998], [8.213, 9.815, 15.103], [3.98, 3.118, 18.056], [0.002, 7.798, 16.317]]}, "structure_after_r2SCAN": {"cell_angstrom": [10.5, 10.5, 29.0], "elements": "O O O O O O Si O Si Si Si O O O O O Si Si Si O O O O O O Si Si Si O O O Si O O O O Si O O O O Si O O O O Si Si O O Si Si O O Si O O O O O Si Si Si Si O O O Si O O O Si O O Hf O O Hf O Hf O O O Hf O Hf O O O O Hf O Hf Hf Hf Hf O O O O O O Hf O O O Hf O Hf O O O O Hf O O Hf Hf O O O Hf O O Hf O Hf O O O Hf Hf O O O Hf Hf O O O O Hf O O Ca B B O O O B Ca Ca B Ca O O O O O O O", "tags": "101110011011010001010010011000100001011110010000100011110011111001010101211122122221221112212111211211222111121122221212211221122111221221112221111111111111111111", "positions_angstrom": [[7.961, 0.088, 10.198], [5.072, 6.774, 6.595], [6.524, 4.893, 9.272], [7.776, 2.589, 9.94], [1.054, 8.245, 12.03], [7.881, 7.636, 6.257], [1.552, 8.604, 6.6], [5.724, 8.976, 10.633], [4.902, 5.192, 9.488], [4.148, 9.952, 6.432], [8.224, 0.098, 11.846], [2.841, 6.456, 12.246], [2.979, 3.093, 6.502], [3.549, 2.339, 12.485], [3.766, 5.393, 8.324], [9.77, 1.144, 8.689], [4.413, 2.364, 6.733], [5.577, 9.148, 12.244], [8.202, 1.289, 9.093], [4.953, 6.652, 10.171], [1.189, 4.68, 8.084], [5.832, 3.13, 6.425], [1.827, 0.264, 12.203], [2.469, 7.542, 7.464], [9.342, 5.638, 5.536], [1.316, 6.683, 11.697], [3.358, 0.752, 12.007], [9.357, 4.074, 5.983], [6.7, 7.83, 8.449], [0.802, 9.751, 7.463], [1.171, 6.41, 10.079], [0.252, 5.694, 8.945], [4.373, 0.968, 5.885], [9.897, 6.681, 7.944], [2.63, 5.498, 6.001], [7.569, 6.863, 10.61], [3.447, 0.871, 8.886], [8.245, 1.669, 12.324], [0.663, 9.846, 10.02], [4.249, 4.054, 10.449], [7.796, 4.45, 11.609], [7.42, 2.819, 6.705], [1.883, 1.278, 8.703], [4.692, 4.802, 12.935], [0.444, 3.66, 5.895], [4.423, 2.023, 8.322], [1.805, 4.212, 6.627], [0.62, 0.262, 8.703], [7.049, 9.761, 12.593], [3.784, 10.035, 8.025], [9.432, 7.019, 6.404], [6.34, 7.835, 6.871], [4.424, 10.219, 12.686], [9.42, 5.058, 9.704], [6.257, 7.61, 9.98], [0.294, 5.697, 12.408], [8.34, 2.939, 5.297], [7.462, 1.465, 7.638], [5.223, 7.643, 12.809], [3.752, 0.699, 10.442], [4.569, 3.512, 11.926], [7.896, 5.3, 10.213], [4.176, 6.402, 13.144], [3.541, 6.37, 7.05], [8.438, 3.956, 7.381], [9.712, 10.066, 12.202], [2.795, 9.296, 5.727], [7.51, 2.868, 11.526], [5.598, 9.187, 6.307], [0.123, 5.205, 16.334], [0.24, 7.899, 5.86], [0.69, 9.744, 11.623], [7.809, 2.981, 21.72], [5.013, 4.943, 16.202], [2.452, 6.692, 19.713], [8.766, 6.615, 17.931], [7.809, 9.982, 21.721], [3.97, 1.227, 22.217], [3.986, 6.502, 14.736], [1.305, 6.476, 23.312], [7.853, 1.229, 23.678], [10.337, 6.478, 21.919], [10.336, 2.978, 21.921], [7.711, 2.965, 19.619], [2.6, 4.727, 23.689], [1.306, 2.976, 23.313], [1.224, 8.323, 19.915], [1.806, 1.744, 17.386], [9.008, 1.212, 19.969], [7.852, 4.728, 23.676], [6.56, 2.976, 23.307], [6.259, 8.48, 19.426], [9.223, 4.727, 22.205], [2.524, 2.796, 19.567], [4.764, 4.781, 18.29], [7.602, 9.859, 19.649], [0.159, 1.227, 23.733], [1.251, 1.233, 19.985], [0.603, 9.989, 18.13], [5.413, 1.226, 23.738], [6.384, 4.35, 19.147], [6.266, 1.855, 16.33], [1.306, 9.976, 23.313], [0.158, 4.728, 23.735], [2.559, 6.48, 21.731], [5.926, 9.87, 17.114], [9.802, 4.96, 18.344], [9.012, 4.522, 20.127], [4.832, 1.048, 17.776], [10.335, 9.976, 21.922], [3.692, 1.378, 15.99], [3.806, 1.148, 19.885], [5.084, 9.976, 21.926], [6.559, 6.475, 23.306], [2.6, 1.23, 23.69], [5.412, 8.225, 23.738], [4.87, 8.371, 18.113], [9.223, 1.227, 22.205], [3.76, 6.582, 18.118], [2.558, 2.981, 21.73], [7.81, 6.48, 21.72], [7.682, 0.395, 16.495], [5.596, 7.246, 16.377], [2.6, 8.229, 23.687], [3.972, 8.226, 22.216], [9.044, 8.491, 20.119], [10.168, 8.122, 18.538], [5.412, 4.726, 23.738], [7.852, 8.228, 23.675], [8.874, 3.113, 17.972], [2.25, 10.021, 19.588], [10.416, 1.554, 18.434], [0.158, 8.225, 23.735], [5.084, 2.976, 21.926], [9.913, 6.486, 14.45], [6.56, 9.975, 23.307], [9.223, 8.226, 22.205], [0.809, 3.486, 18.811], [6.604, 1.189, 18.99], [8.495, 9.502, 17.836], [5.084, 6.476, 21.924], [3.97, 4.726, 22.217], [2.558, 9.983, 21.731], [3.446, 4.736, 19.966], [7.888, 7.737, 16.182], [2.316, 1.427, 16.138], [4.875, 6.25, 15.794], [9.553, 1.201, 16.547], [5.964, 2.701, 12.007], [1.47, 1.245, 15.091], [10.076, 5.375, 13.58], [0.127, 9.931, 15.66], [10.466, 3.012, 15.456], [10.417, 6.434, 15.764], [4.936, 2.943, 15.083], [0.754, 6.262, 18.804], [9.676, 4.151, 13.808], [3.542, 9.89, 17.97], [3.712, 8.31, 20.023], [8.274, 9.712, 15.124], [4.03, 3.01, 18.066], [0.04, 7.685, 16.353]]}, "run_times": ["melt and quench of 2 cells with the learned potential PET-MAD, 64 runs (162 atoms): 2,116 to 6,489 s each on 4 vCPUs (AMD EPYC, Intel Xeon).", "r²SCAN relaxation, 128 runs (162 atoms): 113 to 1,052 s each on 16 vCPUs (AMD EPYC, Intel Xeon).", "HSE06 single point, 4 runs (162 atoms): 430 to 796 s each on 16 vCPUs (AMD EPYC, Intel Xeon)."]}